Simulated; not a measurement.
{"formula": "Bi2TeI", "space_group": "R-3m", "property": "Bader charges", "method": {"name": "r²SCAN+rVV10, with Bader's analysis of the density", "program": "our DFT code", "known_error": "In our tests on over 100 crystals, our DFT code's and VASP's mean charges of an element differed by 0.01 e in the median, and by about 0.3 e at most, in perchlorates, where our DFT code's match a calculation with all the electrons."}, "notes": ["Sites are numbered by element in the order of the structure's list, and are given only where an element's atoms differ by 0.05 e or more.", "A Bader charge is not an oxidation state: in a salt it's usually smaller, and in an alloy it also counts how the atoms share the space.", "Our own script averages the atoms' charges, and gives any maximum of the density on a bond between two like atoms of a non-metal or metalloid to those atoms.", "The values leave out spin–orbit coupling.", "The remaining notes are on the crystal's structure and ground state.", "Without spin–orbit coupling, the gap in r²SCAN+rVV10 of a compound of Pb, Bi or Po can be far wider than the real one, as it is in PbTe and Bi₂Te₃.", "With spin–orbit coupling a gap in r²SCAN+rVV10 is usually too narrow, so it needn't be nearer the real one than the gap without."], "structure": {"cell": {"a": 4.374, "c": 55.272}, "sites": [["Bi", "6c", 0, 0, 0.0585], ["Bi", "6c", 0, 0, 0.1818], ["Te", "6c", 0, 0, 0.3055], ["I", "6c", 0, 0, 0.4296]], "relaxed_in": "r²SCAN+rVV10", "starting_structure": "a calculated one from the Materials Project"}, "values": {"mean_charges_e": {"Bi": 0.46, "Te": -0.46, "I": -0.47}, "charges_of_unlike_sites_e": {"Bi1": 0.88, "Bi2": 0.05}, "mean_basin_volumes_Å3": {"Bi": 33.0, "Te": 42.0, "I": 44.6}}, "ground_state": {"method": "r²SCAN+rVV10", "program": "our DFT code", "energy_above_hull_meV_per_atom": 20, "magnetic_order": "none"}, "run_times": {"this_property": ["Our DFT code, r²SCAN+rVV10 single point with Bader charges (8 atoms, 169 k-points): 28 s on 4 vCPUs (AMD EPYC)."]}}